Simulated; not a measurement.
{"formula": "NbNiP2", "space_group": "Pnma", "property": "optical response and colour of a metal", "method": {"name": "r²SCAN", "program": "dft", "known_error": "In our tests on 21 metals, its reflectance near 633 nm missed the measured one by 4 percentage points in the median, but by 19 to 28 in copper, TiN and AuAl₂, and in an earlier test by 38 in VN."}, "notes": ["The spectrum is that of independent particles, without local fields or spin–orbit coupling. The free electrons' damping isn't calculated, but taken as 0.1 eV. The transitions between bands are smeared by 0.1 eV, and their lifetimes, which would smooth peaks and dips, are left out.", "A reflectance is a flat surface's at normal incidence, and the colour is that of its mirror reflection in daylight. They and ε are means over polarisations. The film is free-standing and has that mean ε, and the sunlight is AM1.5G. The sphere is far smaller than the wavelength, and a value for a range is a mean over photon energy.", "The lowest plasmon is taken as the first energy at which ε₁ rises through zero with an ε₂ under 2, or under 5 if that zero is sharp. The strongest peak of energy loss can lie far higher. Over 8 eV ε₁ often grazes zero, so the plasmon can be many eV wide, and another zero could have counted. Its energy hasn't been tested against measurement.", "The remaining notes are on the crystal's structure and ground state.", "A real form can lie above another if it is made at high pressure or temperature. DFT can also misrank two forms, as r²SCAN puts rutile above anatase, and hcp Co above bcc."], "caution": "The crystal's structure or ground state is in some doubt; see the notes after the results.", "structure": {"cell": {"a": 5.393, "b": 3.339, "c": 12.187}, "sites": [["Nb", "4c", 0.0142, 0.25, 0.1702], ["Ni", "4c", 0.017, 0.25, 0.4147], ["P", "4c", 0.1375, 0.25, 0.6901], ["P", "4c", 0.1949, 0.25, 0.9633]], "relaxed_in": "r²SCAN", "starting_structure": "a measured one from the Crystallography Open Database"}, "values": {"unscreened_plasma_energy_of_free_electrons_eV": 2.78, "least_unscreened_plasma_energy_over_polarisations_eV": 2.45, "polarisation_of_plasmon_and_onset": "along a", "lowest_plasmon_eV": 21.8, "interband_onset_eV": null, "reflectance_percent": {"450 nm": 45, "550 nm": 48, "633 nm": 49, "650 nm": 49}, "permittivity_at_633_nm": {"ε1": 5.5, "ε2": 18}, "interband_ε2": {"0.5 eV": 45, "0.75 eV": 39, "1 eV": 35, "1.25 eV": 34, "1.5 eV": 26, "2 eV": 18, "3 eV": 14, "5 eV": 16}, "colour_CIELAB": {"L*": 75, "a*": 0, "b*": 3, "C*": 3}, "sunlight_absorbed_by_an_opaque_piece_percent": 47, "daylight_through_a_10_nm_film_percent": 25, "width_of_hyperbolic_range_eV": 0.0, "absorption_of_a_small_sphere_in_water_um2_per_um3": {"400 to 700 nm": 12, "700 to 1350 nm": 4.7}, "mean_interband_ε2_from_800_to_2500_nm": 35}, "ground_state": {"method": "r²SCAN", "program": "dft", "energy_above_hull_meV_per_atom": 11, "magnetic_order": "none"}, "notes_on_the_results": {"notes": ["The free electrons' plasma energy is 2.78 eV (3.1 along a, 2.8 along b and 2.4 along c). The plasmon is given for light polarised along a, where the crystal conducts best. That polarisation's ε₁ first rises through zero at 0.54 eV, but with an ε₂ of 39 that is too damped to count as a plasmon. The lowest zero that is sharp, or has little loss, is the plasmon at 21.80 eV.", "For light polarised along a, the ε₂ of the transitions between bands is already over 1 at 0.3 eV, the lowest energy that is looked at, so no onset is given. A clear window, in which it stays under 1 just above the plasmon, is looked for only where the plasmon lies under 5 eV.", "At 633 nm, depending on the polarisation, it reflects 45% along a, 53% along b and 47% along c, a contrast of 8 points.", "The absorption of a small sphere of it in water has no strong, clear peak between 0.5 and 5 eV, but rises to 30 μm² per μm³ by 5 eV. The sphere's plasmon needs ε₁ near −3.5 and a small ε₂.", "From 1.26 eV to 1.94 eV, ε₁ is negative for one polarisation and positive for another, and that is the widest of several such stretches. But to count as hyperbolic it has to be larger in size than ε₂ in both, and no such range is 0.05 eV wide. Within that stretch it comes nearest at 1.68 eV, where ε is 5.9 + 19i along a, −3.9 + 26i along b and 6.4 + 19i along c.", "The remaining notes are on the crystal's structure and ground state.", "The crystal lies 11 meV per atom above another structure of this formula, one built by analogy with a form of WNiP₂, in space group P6_3/mmc."]}, "run_times": {"this_property": ["r²SCAN single point with independent-particle optics (16 atoms, 264 k-points, 109 empty bands): 22 min on 4 vCPUs (AMD EPYC)."]}}